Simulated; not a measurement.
{"formula": "NaSn2", "space_group": "C2/m", "property": "band gap under pressure", "method": {"name": "r²SCAN, from cells of slightly less and more volume with the shape and atoms relaxed, at 0 K", "program": "dft", "known_error": "In our tests of r²SCAN on nine mostly stiff crystals without moments, the gap's dE/d ln V was on average 1.0 eV from the measured one and its dE/dP 7 meV per GPa, though a soft crystal's error per GPa can be many times that."}, "notes": ["The slopes leave out spin–orbit coupling, which can change them."], "caution": "Some of these results are doubtful; see the notes after them.", "structure": {"cell": {"a": 13.569, "b": 6.935, "c": 15.448, "beta": 102.61}, "sites": [["Na", "4g", 0, 0.2503, 0], ["Na", "4i", 0.1233, 0, 0.4366], ["Na", "4i", 0.2283, 0, 0.9113], ["Na", "4i", 0.415, 0, 0.583], ["Sn", "4i", 0.1735, 0, 0.1149], ["Sn", "4i", 0.3841, 0, 0.1157], ["Sn", "8j", 0.0448, 0.2136, 0.7468], ["Sn", "8j", 0.1534, 0.2855, 0.6064], ["Sn", "8j", 0.1695, 0.2843, 0.2528]], "relaxed_in": "r²SCAN", "starting_structure": "a measured one from the Crystallography Open Database"}, "values": {"gap_slope_with_pressure_meV_per_GPa": -56.3, "gap_slope_with_log_volume_eV": 1.65, "least_direct_gap_slope_with_log_volume_eV": -0.91, "hydrostatic_bulk_modulus_GPa": 29.4}, "ground_state": {"method": "r²SCAN", "program": "dft", "energy_above_hull_meV_per_atom": 12, "band_gap_eV": 0.08, "band_gap_with_spin_orbit_eV": 0.09, "magnetic_order": "none"}, "notes_on_the_results": {"notes": ["With 1% less and more volume (steps of 0.01 in ln V), and the shape and atoms relaxed, the pressure changes by +0.30 and −0.29 GPa, which is a bulk modulus of 29.4 GPa. Each 1% of volume changes a by 0.29%, b by 0.29% and c by 0.41%, and the angles too.", "The r²SCAN gap changes by −18 meV when squeezed and by +15 meV when stretched, so dE/d ln V is 1.65 eV and dE/dP is −56.3 meV per GPa.", "The least direct gap changes by +9 meV when squeezed and by −9 meV when stretched, so its dE/d ln V is −0.91 eV and its dE/dP is 31.0 meV per GPa.", "A slope of under 1 eV in the volume is within the method's error, so even its sign is unsure.", "The remaining notes are on the crystal's structure and ground state.", "The ground state's band edges weren't searched for again with spin–orbit coupling, so its gap with that may be too wide.", "In r²SCAN, a gap as narrow as this crystal's is often half the real one, or less."]}, "run_times": {"this_property": ["r²SCAN relaxation in a fixed cell, 7 runs (24 atoms, 60 k-points): from 24 s (1 step) to 95 s (4 steps) on 16 vCPUs (Intel Xeon), summing to 6.9 min.", "r²SCAN single point with band energies, 3 runs (24 atoms): from 58 s (36 k-points, bands at 75 k-points) to 78 s (60 k-points, bands at 108 k-points) on 16 vCPUs (Intel Xeon), summing to 3.5 min.", "Together these used 2.8 vCPU-hours."]}}